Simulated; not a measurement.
{"formula": "LaYPd4Al2", "space_group": "P-6m2", "property": "plasma frequency and Fermi velocity", "method": {"name": "r²SCAN", "program": "The DFT code and BoltzTraP2 26.3.1", "known_error": "In our tests on 28 metals, its plasma frequencies missed the measured ones by 13% in the median and were mostly too high, most of all in the magnets Fe and FeSn, at 1.7 and 2.6 times the measured."}, "notes": ["BoltzTraP2 interpolated the bands from 288 irreducible k-points. The sums over the Fermi surface are at 300 K, without spin–orbit coupling. The plasma frequency is Drude's, unscreened. All electrons are taken to have one mean free path λ, which isn't calculated. Correlations that make electrons heavier are left out."], "structure": {"cell": {"a": 4.384, "c": 9.485}, "sites": [["La", "1a", 0, 0, 0], ["Y", "1d", "1/3", "2/3", 0.5], ["Pd", "2g", 0, 0, 0.3327], ["Pd", "2h", "1/3", "2/3", 0.1905], ["Al", "2i", "2/3", "1/3", 0.2637]], "relaxed_in": "r²SCAN", "starting_structure": "a calculated one from the Open Quantum Materials Database"}, "values": {"plasma_frequency_eV": 4.67, "rms_fermi_velocity_1e5_m_per_s": 5.93, "resistivity_times_mean_free_path_1e-16_ohm_m2": 14.2, "lowest_plasma_frequency_eV": 3.28, "highest_plasma_frequency_eV": 5.23, "resistivity_times_mean_free_path_along_best_axis_1e-16_ohm_m2": 11.7, "resistivity_times_mean_free_path_along_worst_axis_1e-16_ohm_m2": 25.0}, "ground_state": {"method": "r²SCAN", "program": "dft", "energy_above_hull_meV_per_atom": 7, "magnetic_order": "none"}, "notes_on_the_results": {"notes": ["The plasma frequency is 5.23 eV in the ab plane and 3.28 along c, with a root mean square of 4.67. On their own k-mesh, these sums have 0.47 states per eV and atom at the Fermi level.", "The resistivity times λ is 11.7 × 10⁻¹⁶ Ω m² in the ab plane and 25.0 along c, with a harmonic mean of 14.2."]}, "run_times": {"this_property": ["r²SCAN single point with band energies, 2 runs (8 atoms, 405 k-points): 16 s (bands at 48 k-points) and 27 s (bands at 108 k-points) on 4 vCPUs (AMD EPYC).", "r²SCAN single point with band energies, 3 runs (8 atoms, 405 k-points): from 13 s to 15 s (both of those: bands at 320 k-points) on 16 vCPUs (AMD EPYC), summing to 42 s.", "BoltzTraP2, band interpolation and Boltzmann transport, 3 runs (8 atoms, 6 bands): from 5 s (48 irreducible k-points) to 6 s (288 irreducible k-points) on 4 vCPUs (AMD EPYC), summing to 16 s.", "Together these used 15 vCPU-minutes."]}}